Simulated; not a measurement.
{"formula": "ScNiSn3", "space_group": "Cmmm", "property": "electric field gradients and quadrupole couplings", "method": {"name": "r²SCAN", "program": "our DFT code", "known_error": "In our tests on 74 crystals, 83 quadrupole couplings of various elements lay typically 10% from the measured ones, and within 25% four times in five, though small ones can be far off."}, "notes": ["The gradients are for atoms at rest. Vzz is the tensor's principal value of largest size. A coupling is the size of eQVzz/h, for the isotope's tabulated quadrupole moment Q (Stone, IAEA, INDC(NDS)-0833, 2021). A site's number counts its element's sites in the structure's order.", "Spin–orbit coupling is left out, which can move the gradients at and beside Sn. In our tests it moved some heavy elements' by next to nothing, and Bi's in Bi₂Se₃ by over half.", "The gradient at Ni is less sure than the known error says. In our repeats of gradients over 0.3 × 10²¹ V/m² that passed our other checks, our DFT code's and VASP's sizes differed by over a quarter at 17 of 48 sites of Ni and 12 of 44 of Ir, against 4% of all others.", "The remaining notes are on the crystal's structure and ground state.", "r²SCAN puts grey tin, the reference for Sn, about 0.1 eV per atom too far below white tin, the metal (against the real difference in Mehl et al., arXiv:2010.07168). So a metal's formation energy can be about 0.1 eV too high for each Sn atom, as our fit to measured intermetallics also finds, with a wide scatter. That changes its energy above the hull only where elemental Sn is a competing phase."], "caution": "Some of these results are doubtful; see the notes after them.", "values": {"sites": {"Sc": {"Vzz_1e21_V_per_m2": -0.31, "asymmetry": 0.49, "Vzz_axis": "along a", "isotope": "45Sc", "quadrupole_coupling_size_MHz": 1.66, "highest_NQR_line_MHz": 0.346}, "Ni": {"Vzz_1e21_V_per_m2": -2.05, "asymmetry": 0.66, "isotope": "61Ni", "quadrupole_coupling_size_MHz": 8.03, "highest_NQR_line_MHz": 4.3}, "Sn1": {"Vzz_1e21_V_per_m2": 15.7, "asymmetry": 0.24}, "Sn2": {"Vzz_1e21_V_per_m2": 12.4, "asymmetry": 0.26}, "Sn3": {"Vzz_1e21_V_per_m2": -9.11, "asymmetry": 0.79}}}, "structure": {"cell": {"a": 4.405, "b": 23.422, "c": 4.303}, "sites": [["Sc", "4i", 0, 0.1668, 0], ["Ni", "4j", 0, 0.3873, 0.5], ["Sn", "4i", 0, 0.4391, 0], ["Sn", "4j", 0, 0.0618, 0.5], ["Sn", "4j", 0, 0.2856, 0.5]], "relaxed_in": "r²SCAN", "starting_structure": "a guess, made by putting other elements into another crystal's structure, and relaxing or resizing it with learned potentials"}, "ground_state": {"method": "r²SCAN", "program": "our DFT code", "energy_above_hull_meV_per_atom": 115, "magnetic_order": "none"}, "notes_on_the_results": {"notes": ["At Ni, Sn1, Sn2 and Sn3, a coarser mesh of k-points may change the gradient by up to a quarter, or by 0.04 × 10²¹ V/m² where it is small."]}, "run_times": {"this_property": ["Our DFT code, r²SCAN single point with electric field gradients, 2 runs (10 atoms): 11 s (880 k-points) and 19 s (1,980 k-points) on 16 vCPUs (AMD EPYC)."]}}